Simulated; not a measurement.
{"formula": "Ag3In(PO4)2", "space_group": "C2/m", "property": "surface energy and band edges", "of": {"face": "(1 1 1)", "termination": "half a plane of Ag, with O at 0.12 Å beneath it as cut"}, "method": {"name": "r²SCAN on a slab", "program": "dft"}, "notes": ["The cut leaves half of one plane on each side, and a face that ends in a whole plane can have very different values.", "The cut breaks 4.4 In–O (2.15 Å) and 2.2 Ag–O (2.20 Å) bonds per nm², besides 17.5 Ag–O (2.73 to 2.99 Å) contacts, for the two new faces together.", "The slab is bare and stoichiometric. A learned potential (PET-OMat) chose its cut and starting positions, from which r²SCAN relaxed it, with its middle held.", "The remaining notes are on the crystal's structure and ground state.", "r²SCAN puts Cu's and Ag's filled d levels too high, so such a compound's gap is typically 0.8 to 1.5 eV too narrow, and can close."], "caution": "Some of these results are doubtful; see the notes after them.", "values": {"surface_energy_J_per_m2": null, "ionisation_energy_eV": null, "electron_affinity_eV": null}, "structure": {"cell": {"a": 8.731, "b": 5.52, "c": 7.36, "beta": 94.56}, "sites": [["Ag", "2a", 0, 0, 0], ["Ag", "4i", 0.338, 0, 0.83], ["In", "2c", 0, 0, 0.5], ["P", "4i", 0.3385, 0, 0.2926], ["O", "4i", 0.2383, 0, 0.4528], ["O", "4i", 0.2415, 0, 0.1089], ["O", "8j", 0.0545, 0.274, 0.7032]], "relaxed_in": "r²SCAN", "starting_structure": "a calculated one from the Materials Project", "slab": {"atoms": 140, "thickness_A": 19.3, "surface_cell": {"a": 5.16, "b": 17.73, "gamma": 90.8}}}, "ground_state": {"method": "r²SCAN", "program": "dft", "energy_above_hull_meV_per_atom": 5, "magnetic_order": "none"}, "notes_on_the_results": {"notes": ["More than 3.5 Å below the face, neighbouring atoms move 0.9 Å against each other as the slab relaxes, so it may no longer be a piece of this crystal. So its figures are unreliable, and none is given as a value."], "on_the_method": {"known_error": "None applies, since it gives no value."}}, "run_times": {"this_property": ["The learned potential PET-OMat, first guess at the structure, which DFT may not use (14 atoms): 13 s on 4 vCPUs (AMD EPYC).", "The learned potential PET-OMat, screening and relaxations of candidate slabs, 3 runs (at most 128 atoms): from 3.7 min (1 face) to 15 min (14 faces) on 16 vCPUs (Intel Xeon), summing to 23 min.", "r²SCAN single point, 16 runs: from 9 s (28 atoms, 36 k-points) to 3.5 min (70 atoms, 66 k-points, cell with vacuum) on 16 vCPUs (AMD EPYC), summing to 12 min.", "r²SCAN single point, 3 runs (14 atoms): from 11 s (72 k-points) to 14 s (84 k-points) on 4 vCPUs (AMD EPYC), summing to 37 s.", "r²SCAN relaxation in a fixed cell, 9 runs (cell with vacuum): from 27 s (42 atoms, 12 k-points, 6 steps) to 2.2 min (140 atoms, 4 k-points, 10 steps) on 16 vCPUs (AMD EPYC), summing to 11 min.", "r²SCAN single point with band energies, 4 runs (cell with vacuum): from 53 s (70 atoms, 12 k-points, bands at 29 k-points) to 2.9 min (140 atoms, 8 k-points, bands at 22 k-points) on 16 vCPUs (AMD EPYC), summing to 6.7 min.", "r²SCAN single point with band energies, 2 runs (14 atoms, 48 k-points, bands at 1 k-point): 8 to 9 s each on 4 vCPUs (AMD EPYC).", "HSE06 single point with band energies (14 atoms, 48 k-points, bands at 1 k-point): 12 s on 16 vCPUs (AMD EPYC).", "HSE06 single point, 2 runs (cell with vacuum): 65 s (42 atoms, 6 k-points) and 66 s (56 atoms, 3 k-points) on 16 vCPUs (AMD EPYC).", "Together these used 15 vCPU-hours.", "These runs were for 6 cuts of its faces together."]}}